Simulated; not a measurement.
{"formula": "BaSn2O2(OH)2", "space_group": "P2_1/m", "property": "point defect", "of": {"defect": "C on O's site", "site": ["O", "2e", 0.7942, 0.25, 0.7081]}, "method": {"name": "r²SCAN+rVV10 supercell at one k-point, searched from several starting structures in PBEsol, relaxed in VASP, given its energies by single points in our DFT code, corrected for its size, and set against HSE06's band edges", "program": "VASP 6.6.1 for the supercells' structures, with our DFT code for their energies, our DFT code for the band edges and the permittivity, and pydefect 0.10.1 for the correction", "known_error": "Twenty-four acceptors' levels were 0.26 eV from measured ones on average, and mostly too deep; formation energies were 0.5 eV off for Schottky and Frenkel pairs, nearly all in halides, and a like calculation of neutral oxygen vacancies was 0.8 eV off. All those tests but the oxygen vacancies' had VASP's energies for the supercells, and not our DFT code's. The cells weren't relaxed again in our DFT code, which would usually change the energies only slightly. A capture's relaxation and emission peak are more sensitive to that."}, "notes": ["The remaining notes are on the crystal's structure and ground state.", "The gap in r²SCAN+rVV10 is typically 20 to 30% too narrow, by our tests."], "caution": "Some of these results are doubtful; see the notes after them.", "structure": {"cell": {"a": 7.181, "b": 5.731, "c": 7.514, "beta": 108.46}, "sites": [["Ba", "2e", 0.191, 0.25, 0.4351], ["Sn", "2e", 0.0873, 0.25, 0.8927], ["Sn", "2e", 0.6475, 0.25, 0.1425], ["O", "2e", 0.5289, 0.25, 0.3593], ["O", "2e", 0.7942, 0.25, 0.7081], ["O", "4f", 0.1466, 0.5013, 0.7247], ["H", "2e", 0.6348, 0.25, 0.4805], ["H", "2e", 0.7042, 0.25, 0.7808]], "relaxed_in": "r²SCAN+rVV10", "starting_structure": "a measured one from the Crystallography Open Database"}, "values": {"host_band_gap_eV": 2.65, "stable_charges": [2, 0, -2], "transition_levels": [{"charges": "+2/0", "above_valence_band_eV": 0.59, "below_conduction_band_eV": 2.06}, {"charges": "0/-2", "above_valence_band_eV": 2.42, "below_conduction_band_eV": 0.23}], "formation_energy_with_fermi_level_at_valence_band_top_eV": {"+2": null, "+1": 2.0, "0": null, "-1": 5.27, "-2": 7.29}, "formation_energy_with_fermi_level_in_mid_gap_eV": null, "growth_for_these_energies": {"chemical_potentials_from_elements_at_0_K_eV": {"C": -0.51, "O": -2.93}, "in_equilibrium_with": ["the phases into which the crystal would decompose, in its place", "elemental Sn", "solid BaSnO₃", "solid BaSn(OH)₆ from the Materials Project", "solid CH₄ from the Materials Project", "solid SnO₂ from the Materials Project"]}}, "ground_state": {"method": "r²SCAN+rVV10", "program": "our DFT code", "energy_above_hull_meV_per_atom": 30, "magnetic_order": "none"}, "notes_on_the_results": {"notes": ["Charges from +2 to −4 were calculated, in a supercell of 72 atoms whose images lie 10.3 Å apart. There, at one mean-value k-point, away from Γ, VASP relaxed 26 defect structures with PBEsol, and then, with r²SCAN+rVV10, the best at each charge that the defect held. A relaxation stops, often at its first step in the second functional, once it is predicted to gain under 4 meV more in the first or 8 meV in the second, and that gain is counted. One that runs out of steps may have up to 50 meV left. The size correction (after Kumagai and Oba) uses a static permittivity of 7.1 to 15.0 by axis. Of three sites it is on the one that is lowest in PBEsol at a charge of −2. Its other charges were started only there, and on another site its levels may differ. Of the four sites that O has, only three were calculated.", "Aligned by the mean electrostatic potential, HSE06's valence-band top lies 0.28 eV below r²SCAN+rVV10's, and its conduction-band bottom 0.19 eV above r²SCAN+rVV10's, whose gap is 2.19 eV with the supercell's settings. These values leave out spin–orbit coupling, which hardly changes the ground state's gap. Unless it is said below, a deep level stays put while those edges move, so its depth changes by that edge's shift.", "The formation energies and levels are from single points in our DFT code with r²SCAN+rVV10, at the same k-point, on the structures that VASP relaxed: the perfect cell's and the defect's at charges of +2, +1, 0, −1 and −2. The elements' energies are our DFT code's too, as the chemical potentials are. The structures, the spins, the orbitals that decide which states count and the relaxation that follows a capture are VASP's. So are r²SCAN's own gap and band edges above.", "The level (+2/0) takes more than one electron at once (negative U), and there the charge +1 lies 0.14 eV higher. The level (0/−2) takes more than one electron at once (negative U), and there the charge −1 lies 0.40 eV higher.", "At a charge of −2, it has 2 H at 1.10 Å, where O had 1 H at 0.97 Å, and lies 0.6 Å off the site, and one O atom has moved 1.1 Å off its site. At a charge of 0, it has 2 H at 1.11 Å, where O had 1 H at 0.97 Å, and lies 0.7 Å off the site, and one H atom has moved 2.0 Å off its site. At a charge of +2, it has 2 H at 1.11 Å, where O had 1 H at 0.97 Å, and lies 1.7 Å off the site, and one H atom has moved 1.6 Å off its site.", "By these energies the crystal can't form from H₂ and O₂ at 1000 K and 1 bar (−0.71 eV for H and −1.10 eV for O), so, of the growths that its competing phases allow, the one that needs the least of those gases is taken, whether or not it is the best. These energies put the crystal 30 meV per atom above its competing phases of other formulas, which is within the functional's error, so it is taken as level with them, which narrows the chemical potentials' range or fixes them.", "At a charge of +2 at least one starting structure didn't settle, or rearranged the whole cell, and is left out. That near the conduction-band bottom, and at so high a charge, (0/−2) may not lie in the gap at all, given the error of the correction for the cell's size.", "The supercell's shape and volume were held, and the strain around this C reaches its images, so the formation energies may be too high or too low.", "Only the nearest neighbours are listed, so longer bonds may be left out. HSE06 often makes so wide a gap too narrow, by a few tenths of an eV or, in the widest, by over 2 eV, so levels may lie further from one edge or both than is given, and one just inside the true gap may be missed. The edges' error also passes into the formation energies of charged states, and of those with a shallow or localised carrier.", "With two or more holes, this defect may have a lower structure than the search found, since the atoms around it can then bond or move in more ways than were tried. So the values that this is likeliest to change aren't given, and the others are for the structures that were found.", "The remaining notes are on the crystal's structure and ground state.", "The crystal's relaxation began in space group P2_1 with 18 atoms in the primitive cell, and ended within 0.03 Å of the higher symmetry of space group P2_1/m."]}, "run_times": {"this_property": ["Our DFT code, r²SCAN single point (18 atoms, 36 k-points): 29 s on 4 vCPUs (AMD EPYC).", "Our DFT code, r²SCAN single point (18 atoms, 150 k-points): 12 s on 16 vCPUs (AMD EPYC).", "Our DFT code, r²SCAN single point with band energies, 2 runs (18 atoms, 36 k-points): 11 s (bands at 47 k-points) and 18 s (bands at 93 k-points) on 16 vCPUs (AMD EPYC).", "Our DFT code, r²SCAN single point with band energies (18 atoms, 36 k-points, bands at 27 k-points): 45 s on 4 vCPUs (AMD EPYC).", "Our DFT code, HSE06 single point with band energies (18 atoms, 36 k-points, bands at 2 k-points): 88 s on 16 vCPUs (AMD EPYC).", "Our DFT code, r²SCAN single point with band energies (18 atoms, 64 k-points, bands at 4 k-points): 38 s on 4 vCPUs (Intel Xeon).", "Our DFT code, r²SCAN DFPT Γ-point phonons, permittivity and Born charges with their ground state (18 atoms, 60 k-points, further k-points of its own for the field's response): 46 s on 16 vCPUs (AMD EPYC).", "pydefect, finite-size charge corrections, 30 runs: 2 to 3 s each on 4 vCPUs, summing to 68 s.", "Our DFT code, r²SCAN+rVV10 single point, 6 runs (72 atoms, 1 k-point): from 86 s to 3.8 min (spin-polarised, charged cell) on 4 vCPUs (Intel Xeon), summing to 15 min.", "Our DFT code, r²SCAN+rVV10 single point with band energies (18 atoms, 64 k-points, bands at 4 k-points): 72 s on 4 vCPUs (Intel Xeon).", "Its runs, timed or not, include those on the perfect crystal, and any on an element, but not those behind its hull of competing phases."]}}